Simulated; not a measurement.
{"formula": "Sc3As2", "space_group": "P4/m", "property": "magnetic ordering temperature, exchange couplings and magnons", "method": {"name": "r²SCAN linear response, with a classical Monte Carlo", "program": "The DFT code and UppASD 6.0.2"}, "notes": ["The spins are turned slightly, with all the electrons free to relax, and the energy is mapped on E = −Σ J e·e over pairs of unit vectors, so a positive J favours parallel spins.", "The model leaves out anisotropy, which can hold a collinear order against a small gain.", "The Curie–Weiss temperature is much rougher than an ordering temperature, and can have the wrong sign where couplings compete.", "A coupling's neighbours are the number of such pairs that an atom of its first site has, on average.", "An element's sites are numbered as they come in the structure.", "The remaining notes are on the crystal's structure and ground state.", "A real form can lie above another if it is made at high pressure or temperature. DFT can also misrank two forms, as r²SCAN puts rutile above anatase, and hcp Co above bcc."], "caution": "Some of these results are doubtful; see the notes after them.", "values": {"curie_temperature_K": null, "mean_field_temperature_K": null, "curie_weiss_temperature_K": 117, "model_keeps_the_order": false, "magnon_bandwidth_meV": null, "mean_spins_with_what_they_induce_μB": {"Sc2": 1.18, "Sc3": 1.32}, "chief_couplings": [{"pair": "Sc2–Sc2", "distance_Å": 3.87, "neighbours": 2, "J_meV": -14.7}, {"pair": "Sc2–Sc2", "distance_Å": 7.73, "neighbours": 2, "J_meV": 6.0}, {"pair": "Sc2–Sc2", "distance_Å": 11.6, "neighbours": 2, "J_meV": -1.7}, {"pair": "Sc3–Sc3", "distance_Å": 3.87, "neighbours": 2, "J_meV": 2.3}, {"pair": "Sc3–Sc3", "distance_Å": 7.32, "neighbours": 4, "J_meV": 1.6}, {"pair": "Sc3–Sc3", "distance_Å": 11.04, "neighbours": 4, "J_meV": 0.6}, {"pair": "Sc3–Sc3", "distance_Å": 11.04, "neighbours": 4, "J_meV": 0.1}, {"pair": "Sc2–Sc3", "distance_Å": 5.52, "neighbours": 8, "J_meV": 5.0}]}, "structure": {"cell": {"a": 10.345, "c": 3.866}, "sites": [["Sc", "1a", 0, 0, 0], ["Sc", "1d", 0.5, 0.5, 0.5], ["Sc", "2e", 0, 0.5, 0], ["Sc", "4j", 0.3071, 0.3649, 0], ["Sc", "4k", 0.1046, 0.7825, 0.5], ["As", "4j", 0.081, 0.246, 0], ["As", "4k", 0.2239, 0.5496, 0.5]], "relaxed_in": "r²SCAN", "starting_structure": "a calculated one from the Materials Project"}, "ground_state": {"method": "r²SCAN", "program": "dft", "energy_above_hull_meV_per_atom": 45, "magnetic_order": "ferromagnetic"}, "notes_on_the_results": {"notes": ["In this calculation it is a metal. The moments on Sc1 (0.13 μB), Sc4 (0.32 μB) and Sc5 (0.19 μB) count as induced, and not as spins. Induced moments are by Hirshfeld's partitioning.", "All of one atom's couplings add up to: Sc2 +21.0, Sc3 +34.2 meV. The model fades them out between 12 and 24 Å, and each sum is of the faded ones, though the chief couplings are given whole.", "Cooled in UppASD, the model ends in a spiral or canted state, 1.6 meV per spin below this order. That gain is 9.8% of the cooled state's energy. In that state the Sc2–Sc2 pairs at 3.87 Å that are parallel in this order have a mean cosine of −0.23, and the Sc2–Sc3 pairs at 5.52 Å that are parallel in this order have a mean cosine of +0.62.", "In a classical Monte Carlo (UppASD) the cooled state orders at 75 K, against 180 K in mean field. Since that state isn't the collinear order that was calculated, neither of its temperatures is given as a value. Couplings from small turns may not hold so far from the calculated order, so they suggest only that turning some spins would lower it. Pairs with the small moments of Sc2 carry 75% of the couplings. Such moments change their size as they turn, which the model leaves out, so the temperatures are rough.", "The response is on a k-mesh of 256 points, with a smearing of 0.1 eV.", "A metal's distant couplings converge slowly. In our test on 142 metals of up to 16 atoms, by the force theorem, a k-mesh 1.5 times as fine, with the couplings faded out by 36 Å, changed the mean-field temperature by a median 1%. It changed those stiffnesses and magnon speeds that we would give as values by a median 3%, and one in ten by over 14%, and it reversed the order's stability against small turns in 9 of the metals.", "The remaining notes are on the crystal's structure and ground state.", "The crystal lies 45 meV per atom above another structure of this formula, one from the Materials Project in space group Pnma.", "DFT often gives a metal weak moments that the real one lacks, so this one's may not be real."]}, "run_times": {"this_property": ["r²SCAN single point (20 atoms, 63 k-points, spin-polarised, light settings): 11 s on 16 vCPUs (AMD EPYC).", "r²SCAN single point with exchange couplings (20 atoms, 256 k-points, spin-polarised): 30 min on 16 vCPUs (Intel Xeon).", "UppASD, classical Heisenberg Monte Carlo temperature scan with the model's ground state (3 spins and 632 couplings per cell, supercells of some thousands of spins): 6.5 min on 2 vCPUs (AMD EPYC).", "Together these used 8.4 vCPU-hours."]}}